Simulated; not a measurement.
{"formula": "Rb2KVS4", "space_group": "Pmmn", "property": "band gap", "method": {"name": "HSE06, without phonons or spin–orbit coupling, but for the values that name the coupling", "program": "dft", "known_error": "We have no test on such crystals, and in our tests on other compounds of early transition metals HSE06 was usually wider than the measured gap, mostly an edge of absorption, by 0.4 to 1.0 eV."}, "values": {"band_gap_eV": 2.31, "gap_type": "direct", "valence_top_at": "Γ", "conduction_bottom_at": "Γ", "least_direct_gap_eV": 2.31, "band_gap_with_spin_orbit_eV": 2.31}, "structure": {"origin_choice": 2, "cell": {"a": 6.718, "b": 10.203, "c": 6.993}, "sites": [["Rb", "4e", 0.25, 0.0032, 0.1886], ["K", "2a", 0.25, 0.25, 0.6169], ["V", "2b", 0.25, 0.75, 0.8126], ["S", "4e", 0.25, 0.5727, 0.6455], ["S", "4f", 0.4971, 0.25, 0.0017]], "relaxed_in": "r²SCAN+rVV10", "starting_structure": "a calculated one from the Alexandria database"}, "ground_state": {"method": "r²SCAN+rVV10", "program": "dft", "energy_above_hull_meV_per_atom": 56, "band_gap_eV": 1.58, "magnetic_order": "none"}, "notes_on_the_results": {"notes": ["Spin–orbit coupling doesn't change the gap in r²SCAN on this structure, and so is taken not to change HSE06's."]}, "run_times": {"this_property": ["HSE06 single point with band energies (16 atoms, 24 k-points, bands at 5 k-points): 25 s on 16 vCPUs (Intel Xeon).", "r²SCAN single point, 2 runs (16 atoms): 24 s (24 k-points) and 32 s (90 k-points) on 4 vCPUs (Intel Xeon).", "r²SCAN single point with band energies (16 atoms, 24 k-points, bands at 44 k-points): 10 s on 16 vCPUs (Intel Xeon).", "r²SCAN single point with band energies (16 atoms, 24 k-points, bands at 4 k-points): 21 s on 4 vCPUs (Intel Xeon).", "r²SCAN+SOC single point with band energies (16 atoms, 24 k-points, with a search for the band edges over many further k-points): 16 s on 16 vCPUs (Intel Xeon).", "Together these used 19 vCPU-minutes.", "Of these, the runs added for a study of the band edges with spin–orbit coupling (methods run: r²SCAN, r²SCAN+SOC) used 12 vCPU-minutes.", "A calculation may also rest on runs that weren't added for it."]}}